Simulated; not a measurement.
{"formula": "CrAs", "space_group": "P6_3/mmc", "property": "relaxed structure and ground state", "method": {"name": "r²SCAN+D4", "program": "dft", "in_general": "The crystal is relaxed with density functional theory in a plane-wave PAW code, using r²SCAN+D4, with spin. That is r²SCAN, a meta-GGA functional, with the D4 correction for dispersion forces. DFT starts from a learned potential's guess (PET-MAD or PET-OMat) where that lies near the starting structure, and from the starting structure too where the guess goes far. A few collinear magnetic orders are tried wherever a moment survives, and the relaxation keeps the starting symmetry unless such an order lowers it. All this is at 0 K, for perfectly ordered crystals, without zero-point energy, spin–orbit coupling or a Hubbard U. D4 adds an attraction between pairs of atoms, whose strength goes by their elements, their numbers of neighbours and their estimated charges, and a term for triples. For many elements the pairs' strength can change abruptly with the number of neighbours, which put steps of up to 40 meV per atom in the energies of their measured crystals as we scaled the cells. Such steps turned up with Be, Na, Mg, K, Ca, Cr, Mn, Fe, Co, Ni, Rb, Sr, Tc, Ru, Pd, In, Sn, Cs, Ba, Eu, Re, Os, Tl and Pb, though seldom with some of them. Smaller ones, of up to about 7 meV per atom, also turned up with some of the other elements, most often Mo and W.", "caveats": ["In our tests, without D4, r²SCAN made most magnetic metals' net moments too large, a few by over half. A weak moment can be several times too large, and even a large one may not be real.", "r²SCAN puts the magnetic metals Cr, Fe and Co too low in energy beside many of their compounds, so one that has been made can seem unstable, most of all where that element is among its competing phases. In our tests, the formation energies of CoSb, Co₂P, Zr₂Co, HfCo₂, FeGe, FeSi and Cr₃Si lay about 0.1 to 0.2 eV per atom above measured ones, but those of Pt's alloys with Cr or Fe (CrPt₃, FePt, FePt₃ and Fe₃Pt) lay about as far below."]}, "notes": ["r²SCAN puts the magnetic metals Cr, Fe and Co too low in energy beside many of their compounds, so one that has been made can seem unstable, most of all where that element is among its competing phases. In our tests, the formation energies of CoSb, Co₂P, Zr₂Co, HfCo₂, FeGe, FeSi and Cr₃Si lay about 0.1 to 0.2 eV per atom above measured ones, but those of Pt's alloys with Cr or Fe (CrPt₃, FePt, FePt₃ and Fe₃Pt) lay about as far below.", "In our tests, without D4, r²SCAN made most magnetic metals' net moments too large, a few by over half. A weak moment can be several times too large, and even a large one may not be real.", "The dispersion term of r²SCAN+D4 can change abruptly with an atom's number of neighbours. As we scaled measured crystals' cells, this put steps of up to 41 meV per atom in the energies of some with Cr. We didn't check this crystal or its elements' references for such a step. One could make its cell and energy wrong."], "structure": {"cell": {"a": 3.742, "c": 5.425}, "sites": [["Cr", "2a", 0, 0, 0], ["As", "2c", "1/3", "2/3", 0.25]], "relaxed_in": "r²SCAN+D4", "starting_structure": "a measured one from the Crystallography Open Database", "before_relaxation": {"space_group": "Pnma", "cell": {"a": 5.741, "b": 3.486, "c": 6.222}, "sites": [["Cr", "4c", 0.01, 0.25, 0.19], ["As", "4c", 0.2, 0.25, 0.58]]}}, "values": {"volume_Å3_per_atom": 16.45, "density_g_per_cm3": 6.41, "formation_energy_eV_per_atom": -0.457, "band_gap_eV": 0.0, "magnetic_order": "antiferromagnetic", "net_spin_moment_μB_per_formula_unit": 0.0, "largest_atomic_spin_moment_μB": 2.8}, "measured": ["The calculation began from the structure of COD 9008929 (Wyckoff, Crystal Structures, volume 1, 1963)."], "notes_on_the_results": {"notes": ["Relaxed CrAs: space group P6_3/mmc, 4 atoms in the primitive cell, 16.45 Å³ per atom, 6.41 g/cm³", "The crystal began in space group Pnma with 8 atoms in the primitive cell, and ended within 0.03 Å of this higher symmetry.", "Neighbours: Cr has 6 As at 2.55 Å and 2 Cr at 2.71 Å [CrAs₆ octahedron, angles 86 to 94°]. As has 6 Cr at 2.55 Å.", "Formation energy: −0.457 eV per atom, from antiferromagnetic bcc Cr (space group Im-3m) and grey As (space group R-3m).", "Magnetism: antiferromagnetic, with no net moment. Spins are opposed in all of the Cr–Cr pairs at 2.71 Å and in none at 3.74 Å. The spins form alternating (001) layers, 2.7 Å apart. The moments within atomic spheres, whose radii are about 0.4 of each atom's shortest bond and so grow with it, are Cr ±2.80 μB.", "This is the lowest state found from 26 collinear starts. On one structure close to the final one, rougher runs with fewer k-points give the states these energies in meV per Cr, by the share of Cr–Cr pairs that are opposed: this order (all at 2.71 Å, none at 3.74 Å and none at 6.48 Å), −128; all at 2.71 Å, 2/3 at 3.74 Å and 2/3 at 6.48 Å, −45; parallel, 0; half at 2.71 Å, 2/3 at 3.74 Å and 2/3 at 6.48 Å, +9.0. With each relaxed and with the full k-points, this state lies 32 meV per Cr below parallel spins. The list leaves out further states, from +87 up.", "Band gap (r²SCAN+D4): none, so it is a metal. The density of states at the Fermi level, averaged over about 0.1 eV, is 0.31 per eV per atom."]}, "run_times": {"this_calculation": ["r²SCAN+D4 single point, 19 runs (8 atoms, spin-polarised): from 7 s (240 k-points, light settings) to 62 s (224 k-points, light settings) on 4 vCPUs, summing to 5.2 min.", "r²SCAN+D4 single point, 18 runs (spin-polarised): from 5 s (16 atoms, 112 k-points, light settings) to 21 s (4 atoms, 3,564 k-points) on 16 vCPUs, summing to 3.0 min.", "r²SCAN+D4 relaxation, 20 runs (spin-polarised): from 8 s (8 atoms, 300 k-points, 3 steps) to 57 s (8 atoms, 320 k-points, 9 steps) on 16 vCPUs, summing to 10 min.", "r²SCAN+D4 single point with band energies (4 atoms, 3,564 k-points, bands at 927 k-points, spin-polarised): 17 s on 16 vCPUs (AMD EPYC).", "Together these used 4.0 vCPU-hours."]}}